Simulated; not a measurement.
{"formula": "Tl4CdI6", "space_group": "P4/mnc", "property": "relaxed structure and ground state", "method": {"name": "PBEsol", "program": "dft", "in_general": "The crystal is relaxed with density functional theory in a plane-wave PAW code, using PBEsol, a GGA functional, with spin. DFT starts from a learned potential's guess (PET-MAD or PET-OMat) where that lies near the starting structure, and from the starting structure too where the guess goes far. A few collinear magnetic orders are tried wherever a moment survives, and the relaxation keeps the starting symmetry unless such an order lowers it. All this is at 0 K, for perfectly ordered crystals, without zero-point energy, spin–orbit coupling, a Hubbard U or long-range dispersion forces.", "caveats": ["Spin–orbit coupling, which is left out, may narrow this gap. In our tests on 202 insulators with thallium, pooled over methods from PBE and r²SCAN to hybrids and G₀W₀, it took 0.15 eV off the gap in the median, and up to 1.0."]}, "structure": {"cell": {"a": 9.001, "c": 9.605}, "sites": [["Tl", "8g", 0.1472, 0.6472, 0.25], ["Cd", "2a", 0, 0, 0], ["I", "4e", 0, 0, 0.2953], ["I", "8h", 0.1403, 0.3126, 0]], "relaxed_in": "PBEsol", "starting_structure": "a measured one from the Crystallography Open Database", "before_relaxation": {"space_group": "P4/mnc", "cell": {"a": 9.229, "c": 9.605}, "sites": [["Tl", "8g", 0.1466, 0.6466, 0.25], ["Cd", "2a", 0, 0, 0], ["I", "4e", 0, 0, 0.289], ["I", "8h", 0.1411, 0.3157, 0]]}}, "values": {"volume_Å3_per_atom": 35.37, "density_g_per_cm3": 7.22, "formation_energy_eV_per_atom": -0.591, "band_gap_eV": 1.79, "least_direct_gap_eV": 1.79, "magnetic_order": "none"}, "measured": ["Measured at an unlisted temperature: a = 9.229 Å and c = 9.605 Å (Wang et al., Crystal Growth & Design, 2014; COD 4510234). The relaxed volume is 4.9% smaller. In the measured cell, the relaxed fractional coordinates put every atom within 0.07 Å of its measured place."], "notes_on_the_results": {"notes": ["Relaxed Tl₄CdI₆: space group P4/mnc, 22 atoms in the primitive cell, 35.37 Å³ per atom, 7.22 g/cm³", "Neighbours: Tl has 8 I at 3.41 to 3.85 Å and 1 Tl at 3.75 Å. Cd has 6 I (2 at 2.84 and 4 at 3.08 Å) [CdI₆ octahedron]. I1 has 1 Cd at 2.84 Å and 4 Tl at 3.47 Å. I2 has 1 Cd at 3.08 Å and 6 Tl (2 at 3.41, 2 at 3.55 and 2 at 3.85 Å).", "Formation energy: −0.591 eV per atom, from hcp Tl (space group P6_3/mmc), hcp Cd (space group P6_3/mmc) and solid I₂ (space group Cmce).", "Magnetism: no moments survive from a start with parallel spins.", "Band gap (PBEsol): 1.79 eV, direct, at Γ. Spin–orbit coupling, which is left out, may narrow this gap. In our tests on 202 insulators with thallium, pooled over methods from PBE and r²SCAN to hybrids and G₀W₀, it took 0.15 eV off the gap in the median, and up to 1.0."]}, "run_times": {"this_calculation": ["PBEsol single point (22 atoms, 3×3×3 k-mesh, spin-polarised): 21 s on 4 vCPUs (AMD EPYC).", "PBEsol relaxation, 2 runs (22 atoms): 8 s (54 k-points, 2 steps) and 12 s (3×3×3 k-mesh, 7 steps) on 16 vCPUs (AMD EPYC).", "PBEsol single point with band energies (22 atoms, 3×3×3 k-mesh, bands at 52 k-points): 15 s on 16 vCPUs (AMD EPYC).", "PBEsol single point with band energies (22 atoms, 3×3×3 k-mesh, bands at 5 k-points): 14 s on 4 vCPUs (AMD EPYC).", "Together these used 12 vCPU-minutes."]}}